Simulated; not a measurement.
{"property": "charge levels of a point defect", "host": "bixbyite In₂O₃", "formula": "In2O3", "space_group": "Ia-3", "defect": "Zr on a site of In", "symbol": "Zr_In", "method": "The defects' values and the gaps are calculated by DFT, and not measured. The main ones are the hybrid HSE06's, with PBE0's and r²SCAN's beside them where those were obtained. The program is the DFT code, a plane-wave PAW code, at 420 eV, with one mean-value k-point in each supercell. In every functional the cell is held at r²SCAN's lattice, and the host's sites and the distances between them are r²SCAN's. At each charge r²SCAN relaxed many starts in the small cell (sites, bonds made or broken, spins and random moves), and the best of those in the main cell. HSE06 then relaxed the best few at the charges that might be stable, with further starts where a carrier might settle on one atom. PBE0, whose gap is wider, relaxed HSE06's lowest states again. Charged cells have Kumagai and Oba's correction (Phys. Rev. B 89, 195205), by our own code, with the static permittivity. Band edges are the perfect crystal's in the same functional, a hybrid's from a coarse mesh plus r²SCAN's change to a fine one, and they aren't shifted to the measured gap. As a check of the size, r²SCAN's lowest structures were relaxed again in the large cell. There is no spin–orbit coupling, dispersion term or vibrational energy. Each run's spin is collinear and fixed. Open shells with no net spin were tried only on dangling bonds in a covalent crystal, or where some moments had turned over by themselves. Holes on separate anions were mostly tried only with parallel spins, so their net spin is undecided.", "known_error": "Against 60 measured levels of pairs, most of them in Si and none a deep one in an oxide, this method's HSE06 missed by 0.09 eV on average and by at most 0.42, so close levels or spins may be in the wrong order, and 14 of the 60 came out metastable or at or beyond a band's edge. Against 18 measured binding energies HSE06 missed by 0.21 eV on average and by at most 0.74, nearly always binding too strongly. Other functionals' values weren't checked against measurements. Levels in wide-gap oxides and nitrides are probably less sure, since they move with the share of exact exchange. The large cell moved about 95% of r²SCAN's levels and bindings by 0.09 eV or less, though it tends to move a layered host's further. Searching 61 defects again, with three times the random moves, found a lower state in HSE06 for 5 of them, by 0.2 to 0.5 eV, and at 7 of 183 stable charges.", "definitions": "Each charge has the lowest sites, shape and spin that were found for it, so a level may join states on unlike sites. Levels are thermodynamic. Stable charges, structures and unlabelled values are HSE06's. A level at or just beyond an edge is of a localised state, and may lie inside the real gap, above all where HSE06's is too narrow. Another functional's values are for the same charges, from its own valence band, and may lie outside its own gap. They're left out where no such state was obtained in it, or its lowest isn't counted. A state isn't counted if a carrier has over 30% of its weight spread on the far half of the atoms, so shallow, hydrogen-like levels are missing, and such a donor or acceptor shows as charged across the gap. Nor is one in which the host breaks down at an extreme charge, by joining its anions with more holes than the parts bring or by further atoms leaving their sites, though most that have a milder charge's shape do count, as do most pairs with v_O at +2. Such states weren't searched in full. A state's energy is its cell's less the perfect cell's, with its electrons exchanged at the valence band's top and no reservoir for its atoms. Its nearest atoms are in Å from its middle. An atom's moment is the spin in its share of the cell, which can be a neighbour's dangling bond's. A small v is a vacancy.", "band_gap_eV": {"HSE06": 2.6, "PBE0": 3.3, "r2SCAN": 1.66}, "stable_charges_in_HSE06": [1], "charge_transition_levels": [], "states": [{"method": "HSE06", "charge": 1, "stable_for_fermi_levels_eV": [0.0, 2.6], "net_spin_μB": 0, "structure": "One Zr lies on a 6-fold site of In, with 6 O at 2.07 to 2.19 Å.", "energy_eV": {"HSE06": 1407.619}, "of_which_Kumagai_Oba_correction_eV": 0.168, "nearest_atoms": ["Zr 0.00 0.00 0.00", "O 1.07 -1.51 -0.92", "O -1.07 -1.51 0.92", "O -1.50 0.71 -1.28", "O 1.50 0.71 1.28", "O 1.17 1.19 -1.41", "O -1.17 1.19 1.41"], "next_state_found": {"method": "HSE06", "higher_by_eV": {"HSE06": 0.18}, "net_spin_μB": 0, "structure": "One Zr lies on a 6-fold site of In, with 6 O at 2.11 Å."}}], "search": {"charges_tried": [-1, 0, 1], "r2SCAN_relaxations_in_the_small_cell": 131, "r2SCAN_relaxations_in_the_main_cell": 4, "HSE06_relaxations": 2}, "host_crystal": {"lattice": "relaxed in r²SCAN", "primitive_cell_Å": ["5.0785 5.0785 5.0785", "5.0785 -5.0785 -5.0785", "-5.0785 5.0785 -5.0785"], "atoms_Å": ["In 0.0000 0.0000 0.0000", "In 0.0000 5.0785 0.0000", "In 0.0000 0.0000 -5.0785", "In 5.0785 0.0000 0.0000", "In -2.1945 5.0785 -2.5393", "In 7.2731 0.0000 -2.5393", "In 2.1945 0.0000 -2.5393", "In 2.8840 5.0785 -2.5393", "In 2.5393 2.8840 0.0000", "In 2.5393 2.1945 -5.0785", "In 7.6178 2.1945 0.0000", "In -2.5393 2.8840 -5.0785", "In 0.0000 2.5393 -7.2731", "In 5.0785 2.5393 2.1945", "In 5.0785 2.5393 -2.8840", "In 0.0000 2.5393 -2.1945", "O 0.9685 1.4232 -3.7361", "O 4.1100 3.6553 -1.3424", "O -0.9685 3.6553 -3.7361", "O 6.0471 1.4232 -1.3424", "O 0.9685 8.7339 -1.3424", "O 4.1100 -3.6553 -3.7361", "O -0.9685 6.5017 -1.3424", "O 6.0471 -1.4232 -3.7361", "O 1.3424 6.0471 -3.6553", "O 3.7361 -0.9685 -1.4232", "O 1.3424 4.1100 -1.4232", "O 3.7361 0.9685 -3.6553", "O 3.7361 6.0471 3.6553", "O 1.3424 -0.9685 -8.7339", "O 3.7361 4.1100 1.4232", "O 1.3424 0.9685 -6.5017", "O 1.4232 6.4210 0.9685", "O 3.6553 -1.3424 -6.0471", "O 3.6553 6.4210 -0.9685", "O 1.4232 -1.3424 -4.1100", "O 3.6553 3.7361 -4.1100", "O 1.4232 1.3424 -0.9685", "O 1.4232 3.7361 -6.0471", "O 3.6553 1.3424 0.9685"], "static_permittivity_in_r2SCAN_xx_yy_zz": [10.5, 10.5, 10.5], "supercells": {"small": {"atoms": 80, "nearest_image_Å": 10.2}, "main": {"atoms": 160, "nearest_image_Å": 14.4, "matrix": [[-1, 1, 0], [-1, -1, -2], [-1, -2, -1]], "k_point": [-0.02, 0.52, -0.25]}, "large": {"atoms": 320, "nearest_image_Å": 17.6}}}, "notes_on_the_results": {"notes_with_values_in_HSE06_unless_they_name_another_method": ["In HSE06 the host traps a hole by itself, 0.11 eV from the band's edge, so a further one that a defect holds no more than 0.05 eV deeper isn't counted."]}, "run_times": ["search of many r²SCAN relaxations, four at a time, in the small cell, 3 runs (80 atoms): 296 to 1,263 s each on 16 vCPUs (AMD EPYC).", "r²SCAN relaxation, in the main cell, 5 runs: 64 to 133 s each on 8 vCPUs (AMD EPYC).", "HSE06 band edges, in the primitive cell (40 atoms): 15 s on 32 vCPUs (AMD EPYC).", "r²SCAN band edges, in the primitive cell, 2 runs (40 atoms): 7 to 12 s each on 32 vCPUs (AMD EPYC).", "HSE06 relaxation, in the main cell, 3 runs: 6 to 7 s each on one H100.", "r²SCAN relaxation, in the large cell: 54 s on 32 vCPUs (AMD EPYC).", "r²SCAN relaxation, in the large cell: 6 s on one H100.", "PBE0 relaxation, in the main cell, 2 runs: 6 to 7 s each on one H100.", "PBE0 band edges, in the primitive cell (40 atoms): 12 s on 32 vCPUs (AMD EPYC)."]}